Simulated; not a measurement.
{"formula": "Ca3Al2P4", "space_group": "C2/c", "property": "surface energy and band edges", "of": {"face": "(0 0 1)", "terminations": ["half a plane of Ca, with Al at 1.04 Å beneath it as cut", "half a plane of Ca, with Al at 1.04 Å beneath it as cut"]}, "method": {"name": "r²SCAN on a slab, with HSE06 for the band edges that are marked so", "program": "dft", "known_error": "In our tests on ten faces, ionisation energies were on average 0.4 eV off in HSE06 and 0.8 in r²SCAN, and up to 1.1 and 1.7 too low (MgO), and seven faces' affinities 0.3 and 0.4 eV off on average, and up to 0.9 and 1.2; the surface energy is untested."}, "notes": ["The band edges are the crystal's own, and leave out the face's states in the gap, which either side may hold.", "The cut leaves half of one plane on each side, and a face that ends in a whole plane can have very different values.", "The cut breaks 11.3 Ca–P (2.84 to 3.29 Å) and 3.2 Al–P (2.35 Å) bonds per nm², for the two new faces together.", "The slab's two sides end in the same planes, but their atoms may lie differently, so its energy and stress are their means, and any pair of numbers has one for each.", "The slab is bare and stoichiometric. A learned potential (PET-OMat) chose its cut and starting positions, from which r²SCAN relaxed it, with its middle held. A reconstruction may have been missed.", "The remaining notes are on the crystal's structure and ground state.", "The gap in r²SCAN is typically 20 to 30% too narrow, by our tests."], "structure": {"cell": {"a": 12.631, "b": 9.821, "c": 6.46, "beta": 90.39}, "sites": [["Ca", "4e", 0, 0.0986, 0.25], ["Ca", "8f", 0.1206, 0.3708, 0.972], ["Al", "8f", 0.2037, 0.124, 0.5892], ["P", "8f", 0.1136, 0.3281, 0.4765], ["P", "8f", 0.1558, 0.0859, 0.9359]], "relaxed_in": "r²SCAN", "starting_structure": "a calculated one from the Materials Project", "slab": {"atoms": 108, "thickness_A": 19.4, "surface_cell": {"a": 8.0, "b": 16.0, "gamma": 75.7}}}, "values": {"mean_surface_energy_J_per_m2": 0.79, "ionisation_energy_eV": [3.87, 3.84], "electron_affinity_eV": [2.32, 2.28], "ionisation_energy_hse06_eV": [4.08, 4.04], "electron_affinity_hse06_eV": [2.15, 2.12], "filled_surface_states_above_valence_top_eV": 0.21, "mean_tensile_surface_stress_averaged_over_directions_N_per_m": 0.0, "outer_atoms_move_out_from_slab_middle_A": [{"Ca": -0.1}, {"Ca": -0.07}]}, "ground_state": {"method": "r²SCAN", "program": "dft", "energy_above_hull_meV_per_atom": 0, "magnetic_order": "none"}, "run_times": {"this_property": ["The learned potential PET-OMat, first guess at the structure, which DFT may not use (18 atoms): 8 s on 4 vCPUs (AMD EPYC).", "The learned potential PET-OMat, screening and relaxations of candidate slabs, 3 runs (at most 128 atoms): from 92 s (1 face) to 4.4 min (13 faces) on 16 vCPUs (AMD EPYC), summing to 8.6 min.", "r²SCAN relaxation in a fixed cell (72 atoms, 4 k-points, cell with vacuum, 6 steps): 4 s on one H100 GPU.", "r²SCAN relaxation in a fixed cell (72 atoms, 6 k-points, cell with vacuum, 5 steps): 75 s on 16 vCPUs (AMD EPYC).", "r²SCAN single point, 2 runs (72 atoms, 6 k-points, cell with vacuum): 4 to 5 s each on one H100 GPU.", "r²SCAN single point (18 atoms, 54 k-points): 15 s on 4 vCPUs (Intel Xeon 6975P-C).", "r²SCAN single point (36 atoms, 24 k-points): 11 s on 16 vCPUs (Intel Xeon).", "r²SCAN relaxation in a fixed cell, 6 runs (cell with vacuum): from 18 s (36 atoms, 9 k-points, 5 steps) to 2.2 min (108 atoms, 6 k-points, 6 steps) on 16 vCPUs (AMD EPYC), summing to 4.9 min.", "r²SCAN single point, 14 runs: from 16 s (72 atoms, 2 k-points, cell with vacuum) to 4.5 min (108 atoms, 28 k-points, cell with vacuum) on 16 vCPUs (AMD EPYC), summing to 14 min.", "r²SCAN single point, 4 runs: from 10 s (18 atoms, 36 k-points) to 30 s (36 atoms, 4 k-points, cell with vacuum) on 4 vCPUs (AMD EPYC), summing to 83 s.", "r²SCAN single point with band energies, 4 runs (cell with vacuum): from 46 s (54 atoms, 12 k-points, bands at 20 k-points) to 3.3 min (108 atoms, 6 k-points, bands at 17 k-points) on 16 vCPUs (AMD EPYC), summing to 7.1 min.", "r²SCAN single point with band energies, 2 runs (18 atoms, bands at 1 k-point): 12 s (30 k-points) and 15 s (36 k-points) on 4 vCPUs (AMD EPYC).", "HSE06 single point with band energies (18 atoms, 36 k-points, bands at 1 k-point): 20 s on 16 vCPUs (AMD EPYC).", "HSE06 single point, 4 runs (cell with vacuum): from 26 s (36 atoms, 4 k-points) to 97 s (72 atoms, 2 k-points) on 16 vCPUs (AMD EPYC), summing to 3.8 min.", "Together these used 11 vCPU-hours and 13 s of an H100.", "These runs were for 5 cuts of its faces together."]}}